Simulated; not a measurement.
{"formula": "FeNi3Rh2", "space_group": "C2/m", "property": "orbital make-up of the electronic states", "method": {"name": "r²SCAN, with Löwdin's projections of the states", "program": "our DFT code", "known_error": "In our tests on 61 crystals, our DFT code and VASP agreed within 0.05 eV on a centre and 1 point on a share nine times in ten, but another choice of orbitals often changes a share by 10 to 60% of itself, and typically moves a centre by 0.1 eV, or by 0.3 for an early metal's d and 0.7 for a metal's p."}, "notes": ["Our DFT code projects the states on free atoms' orbitals, made orthogonal by Löwdin's method, and our own script averages over energy, so counts and shares are approximate.", "A shell's centre is the mean energy of the middle 80% of its filled states, over all its element's atoms, and its marks are the means around their 10% and 90% points. Its count includes its share of the bonds, so a formally empty shell has one too.", "Energies are from the Fermi level, and states are counted down to −12 eV. A shell may have gaps between its marks, so its centre is a mean and needn't be a level. Weight in a distant band can pull a mark far out, and the centre too.", "Densities of states are of both spins, and are converged to about 5%, except beside narrow peaks and in dips. Those at the Fermi level are averaged over about 0.1 eV, so beside a steep edge they take in its tail.", "The rest of the states lies in shells that aren't named, such as most elements' outer s, or in no orbital, as between the atoms. Most metals' empty p shells aren't projected on, so their neighbours' counts and shares take in part of that weight.", "The remaining notes are on the crystal's structure and ground state.", "r²SCAN puts the magnetic metals Cr, Fe and Co too low in energy beside many of their compounds, so one that has been made can seem unstable, most of all where that element is among its competing phases.", "r²SCAN can give a metal moments that are too large, or that the real one lacks, and can choose the wrong order."], "structure": {"cell": {"a": 12.561, "b": 2.623, "c": 4.446, "beta": 95.69}, "sites": [["Fe", "2a", 0, 0, 0], ["Ni", "2d", 0, 0.5, 0.5], ["Ni", "4i", 0.1629, 0, 0.3928], ["Rh", "4i", 0.3356, 0, 0.1166]], "relaxed_in": "r²SCAN", "starting_structure": "a calculated one from the Alexandria database"}, "values": {"filled_shells": {"Fe 3d": {"electrons_per_atom": 6.5, "centre_eV": -3.49, "lower_mark_eV": -5.4, "upper_mark_eV": -1.1}, "Ni 3d": {"electrons_per_atom": 8.8, "centre_eV": -2.25, "lower_mark_eV": -4.2, "upper_mark_eV": -0.8}, "Rh 4d": {"electrons_per_atom": 8.3, "centre_eV": -3.05, "lower_mark_eV": -5.4, "upper_mark_eV": -0.7}}, "states_at_the_fermi_level_per_eV_per_atom": 0.81, "mean_states_per_eV_per_atom_in_ranges_from_the_fermi_level": {"−1.5 to 0 eV": 1.53, "−0.3 to 0 eV": 0.82, "0 to 0.3 eV": 0.87, "0 to 1.5 eV": 0.84}, "shares_at_the_fermi_level_percent": {"Ni 3d": 50, "Rh 4d": 31, "Fe 3d": 10, "the rest": 9}, "states_at_the_fermi_level_per_eV_per_atom_of_its_element": {"Fe 3d": 0.5, "Ni 3d": 0.82, "Rh 4d": 0.75}}, "ground_state": {"method": "r²SCAN", "program": "our DFT code", "energy_above_hull_meV_per_atom": 65, "magnetic_order": "ferromagnetic"}, "notes_on_the_results": {"notes": ["Within 1.5 eV of the Fermi level the density of states, per eV and atom and averaged over about 0.1 eV, is highest (2.33) at −1.40 eV. Within 1.5 eV of the Fermi level it is lowest (0.68) at +1.00 eV."]}, "run_times": {"this_property": ["Our DFT code, r²SCAN single point with density of states (6 atoms, 1,568 k-points, 9,375-point k-mesh for the density of states, spin-polarised): 1.9 min on 16 vCPUs (AMD EPYC)."]}}